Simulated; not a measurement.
{"formula": "Ba2Pt4AuAs3", "space_group": "P-4m2", "property": "plasma frequency and Fermi velocity", "method": {"name": "r²SCAN", "program": "The DFT code and BoltzTraP2 26.3.1", "known_error": "In our tests on 28 metals, its plasma frequencies missed the measured ones by 13% in the median and were mostly too high, most of all in the magnets Fe and FeSn, at 1.7 and 2.6 times the measured."}, "notes": ["BoltzTraP2 interpolated the bands from 600 irreducible k-points. The sums over the Fermi surface are at 300 K, without spin–orbit coupling. The plasma frequency is Drude's, unscreened. All electrons are taken to have one mean free path λ, which isn't calculated. Correlations that make electrons heavier are left out."], "values": {"plasma_frequency_eV": 3.89, "rms_fermi_velocity_1e5_m_per_s": 5.37, "resistivity_times_mean_free_path_1e-16_ohm_m2": 17.8, "lowest_plasma_frequency_eV": 2.6, "highest_plasma_frequency_eV": 4.4, "resistivity_times_mean_free_path_along_best_axis_1e-16_ohm_m2": 14.0, "resistivity_times_mean_free_path_along_worst_axis_1e-16_ohm_m2": 39.7}, "structure": {"cell": {"a": 4.618, "c": 10.028}, "sites": [["Ba", "2g", 0, 0.5, 0.2541], ["Pt", "1a", 0, 0, 0], ["Pt", "1b", 0.5, 0.5, 0], ["Pt", "2g", 0, 0.5, 0.6332], ["Au", "1c", 0.5, 0.5, 0.5], ["As", "1d", 0, 0, 0.5], ["As", "2g", 0, 0.5, 0.8815]], "relaxed_in": "r²SCAN", "starting_structure": "a calculated one from the Alexandria database"}, "ground_state": {"method": "r²SCAN", "program": "dft", "energy_above_hull_meV_per_atom": 111, "magnetic_order": "none"}, "notes_on_the_results": {"notes": ["The plasma frequency is 4.40 eV in the ab plane and 2.60 along c, with a root mean square of 3.89. On their own k-mesh, these sums have 0.43 states per eV and atom at the Fermi level.", "The resistivity times λ is 14.0 × 10⁻¹⁶ Ω m² in the ab plane and 39.7 along c, with a harmonic mean of 17.8."]}, "run_times": {"this_property": ["r²SCAN single point with band energies (10 atoms, 196 k-points, bands at 50 k-points): 55 s on 4 vCPUs (Intel Xeon).", "r²SCAN single point with band energies, 6 runs (10 atoms, 196 k-points): from 12 s (bands at 105 k-points) to 1.7 min (bands at 320 k-points) on 16 vCPUs, summing to 5.9 min.", "BoltzTraP2, band interpolation and Boltzmann transport, 4 runs (10 atoms, 6 bands): from 6 s (105 irreducible k-points) to 9 s (600 irreducible k-points) on 4 vCPUs (AMD EPYC), summing to 30 s.", "Together these used 1.7 vCPU-hours."]}}